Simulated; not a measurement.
{"formula": "Tb2Sn2O7", "space_group": "Fd-3m", "property": "effective masses", "method": {"name": "r²SCAN without spin–orbit coupling or phonons, as the bare bands' conductivity masses, averaged over each edge's carriers at 300 K", "program": "Our DFT code and BoltzTraP2 26.3.1", "known_error": "We have no test with 4f electrons in the core, and in our tests against HSE06 with spin–orbit coupling, r²SCAN's mean masses were 8% off for the electrons of 12 semiconductors and 13% off for the holes of nine, which were mostly too light."}, "notes": ["The distance to the next band is the least at one k-point, among the states within 0.1 eV of the edge.", "Spin–orbit coupling on its heavy atoms can change the masses markedly.", "Real 4f levels, which are left out, can lie within the gap, and then take the place of a band edge.", "The remaining notes are on the crystal's structure and ground state.", "Tb is calculated as trivalent, with its 4f electrons held in the core, so their moment and levels are left out. Its PAW file is pslibrary's, regenerated with an added f projector that was set by agreement with VASP.", "Tb's filled 4f level can really lie above the anions' bands, and narrow the gap greatly.", "The gap in r²SCAN is usually too narrow, unless a real 4f level lies inside it.", "The ground state's values with spin–orbit coupling are our DFT code's without it, plus the changes that VASP finds in r²SCAN, since our DFT code can't add it with our PAW files that hold 4f electrons in the core."], "structure": {"origin_choice": 2, "cell": {"a": 10.417}, "sites": [["Tb", "16c", 0, 0, 0], ["Sn", "16d", 0.5, 0.5, 0.5], ["O", "8a", 0.125, 0.125, 0.125], ["O", "48f", 0.4128, 0.125, 0.125]], "relaxed_in": "r²SCAN", "starting_structure": "a calculated one from the Materials Project"}, "values": {"electron_mass_mₑ": 0.36, "electron_density_of_states_mass_mₑ": 0.35, "effective_density_of_conduction_states_at_300_K_per_cm3": 5.3e+18, "conduction_bottom_at": "Γ", "distance_to_the_next_conduction_band_eV": 1.63, "hole_mass_mₑ": 1.9, "hole_density_of_states_mass_mₑ": 4.4, "effective_density_of_valence_states_at_300_K_per_cm3": 2.3e+20, "valence_top_at": "Γ", "distance_to_the_next_valence_band_eV": 0.0}, "ground_state": {"method": "r²SCAN", "program": "our DFT code", "energy_above_hull_meV_per_atom": 0, "magnetic_order_without_4f_moments": "none"}, "notes_on_the_results": {"notes": ["Three bands meet at the valence top."]}, "run_times": {"this_property": ["Our DFT code, r²SCAN single point with band energies (22 atoms, 3×3×3 k-mesh, bands at 16 k-points): 11 s on 4 vCPUs (AMD EPYC).", "Our DFT code, r²SCAN single point with band energies, 5 runs (22 atoms, 3×3×3 k-mesh): from 8 s (bands at 40 k-points) to 34 s (bands at 320 k-points) on 16 vCPUs (AMD EPYC), summing to 91 s.", "BoltzTraP2, band interpolation and Boltzmann transport (22 atoms, 7 bands, 219 irreducible k-points): 10 s on 4 vCPUs (Intel Xeon).", "Together these used 26 vCPU-minutes."]}}